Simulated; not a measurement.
{"formula": "Cr(C3H6O)2(SCN)2", "space_group": "P-1", "property": "band gap", "method": {"name": "HSE06, without phonons or spin–orbit coupling", "program": "dft", "known_error": "In our tests on 44 magnetic insulators of 3d metals, HSE06 missed the measured gap, mostly an edge of absorption, by 0.7 eV on average, and was usually too wide."}, "notes": ["Whether the gap is direct is judged in the zone of the magnetic cell, which is twice as large as the crystal's primitive cell and folds its bands.", "Excitations within a partly filled d shell can absorb light far below this gap.", "The remaining notes are on the crystal's structure and ground state.", "r²SCAN+rVV10 can choose the wrong magnetic order, or give one to a crystal that really has none."], "values": {"band_gap_eV": 2.58, "gap_type": "direct", "least_direct_gap_eV": 2.58}, "structure": {"cell": {"a": 5.668, "b": 7.584, "c": 7.703, "alpha": 108.22, "beta": 99.58, "gamma": 99.09}, "sites": [["N", "2i", 0.2231, 0.8438, 0.8849], ["H", "2i", 0.0457, 0.7885, 0.5381], ["H", "2i", 0.1009, 0.5748, 0.3979], ["H", "2i", 0.1878, 0.3624, 0.6604], ["H", "2i", 0.3952, 0.6743, 0.1768], ["H", "2i", 0.463, 0.9256, 0.2437], ["H", "2i", 0.4827, 0.8093, 0.4163], ["Cr", "1a", 0, 0, 0], ["C", "2i", -0.0098, 0.3099, 0.6072], ["C", "2i", 0.1182, 0.7961, 0.2814], ["C", "2i", 0.3823, 0.8071, 0.2814], ["C", "2i", 0.3845, 0.7791, 0.8318], ["O", "2i", 0.0139, 0.1295, 0.8056], ["S", "2i", 0.3899, 0.3033, 0.2406]], "relaxed_in": "r²SCAN+rVV10", "starting_structure": "a measured one from the Crystallography Open Database"}, "ground_state": {"method": "r²SCAN+rVV10", "program": "dft", "energy_above_hull_meV_per_atom": 218, "band_gap_eV": 1.17, "magnetic_order": "antiferromagnetic"}, "notes_on_the_results": {"notes": ["The remaining notes are on the crystal's structure and ground state.", "Its volume ends 6% smaller than in the measured structure from which it began. The calculation leaves out thermal and zero-point expansion."]}, "run_times": {"this_property": ["HSE06 single point with band energies (54 atoms, 18 k-points, bands at 6 k-points, spin-polarised): 49 s on 32 vCPUs (AMD EPYC)."]}}